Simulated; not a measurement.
{"formula": "PtAu2Sn2Ge2", "space_group": "C2/m", "property": "Mössbauer parameters", "of": {"nucleus": "197Au"}, "method": {"name": "r²SCAN", "program": "dft", "known_error": "Those of linear gold(I) were 11 to 38% too small, and those of square-planar gold(III) up to 1.9 mm/s off, most of all where the measured one is near zero."}, "notes": ["Spin–orbit coupling is left out, which can move the gradients at and beside Pt, Au and Sn. In our tests it moved some heavy elements' by next to nothing, and Bi's in Bi₂Se₃ by over half.", "The line was fitted to shifts from −1.47 to +2.45 mm/s, so one outside that range may be further off."], "values": {"sites": {"Au": {"isomer_shift_mm_per_s": null, "quadrupole_splitting_mm_per_s": 0.88, "Vzz_1e21_V_per_m2": 8.23, "asymmetry": 0.13, "Vzz_axis": "at 81° to its shortest bond (to Ge)"}}}, "structure": {"cell": {"a": 12.508, "b": 4.14, "c": 6.473, "beta": 120.15}, "sites": [["Pt", "2a", 0, 0, 0], ["Au", "4i", 0.2787, 0, 0.3301], ["Sn", "4i", 0.3662, 0, 0.0158], ["Ge", "4i", 0.0869, 0, 0.4451]], "relaxed_in": "r²SCAN", "starting_structure": "a calculated one from the Alexandria database"}, "ground_state": {"method": "r²SCAN", "program": "dft", "energy_above_hull_meV_per_atom": 58, "magnetic_order": "none"}, "notes_on_the_results": {"notes": ["The parameters are for atoms at rest. Velocities are for the γ ray of 77.3 keV. The splitting has the sign of eQVzz, for the ground level's tabulated quadrupole moment Q of +547 mb (Stone, IAEA, INDC(NDS)-0833, 2021).", "At Au the isomer shift comes out as +3.14 mm/s.", "By Löwdin's projections in the DFT code, Au's d orbitals hold 9.57 electrons, and dxy + dx²−y² − (dxz + dyz)/2 − dz² is −0.02, with z along the axis of Vzz. These counts move charge from anions to cations, so they compare only between sites with like neighbours, and to about 0.03 electron. A positive imbalance makes Vzz more positive, but uneven p orbitals, which aren't counted, often outweigh it.", "The isomer shift is against a source in Pt, from the density at the nucleus by a straight line that is fitted to the measured shifts of 12 sites. It misses those by nearly a fifth of their range, so the shift isn't given as a value."]}, "run_times": {"this_property": ["r²SCAN single point with electric field gradients (7 atoms, 3,000 k-points): 43 s on 16 vCPUs (Intel Xeon).", "r²SCAN single point with electric field gradients on a coarser k-mesh as a check (7 atoms, 1,296 k-points): 54 s on 4 vCPUs (Intel Xeon).", "r²SCAN single point (7 atoms, 640 k-points): 14 s on 16 vCPUs (AMD EPYC).", "Together these used 19 vCPU-minutes."]}}